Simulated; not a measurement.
{"formula": "VB3", "space_group": "Amm2", "property": "electric field gradients and quadrupole couplings", "method": {"name": "r²SCAN", "program": "dft", "known_error": "In our tests on 74 crystals, 83 quadrupole couplings of various elements lay typically 10% from the measured ones, and within 25% four times in five, though small ones can be far off."}, "notes": ["The gradients are for atoms at rest. Vzz is the tensor's principal value of largest size. A coupling is the size of eQVzz/h, for the isotope's tabulated quadrupole moment Q (Stone, IAEA, INDC(NDS)-0833, 2021). A site's number counts its element's sites in the structure's order."], "caution": "Some of these results are doubtful; see the notes after them.", "structure": {"cell": {"a": 15.269, "b": 5.171, "c": 3.03}, "sites": [["V", "4c", 0.0981, 0, -0.0002], ["V", "4c", 0.2924, 0, 0], ["B", "4d", 0, 0.1669, 0.4998], ["B", "4e", 0.5, 0.1679, 0.252], ["B", "8f", 0.1966, 0.167, 0.5006], ["B", "8f", 0.3941, 0.1724, 0.5168]], "relaxed_in": "r²SCAN", "starting_structure": "a calculated one from the Open Quantum Materials Database"}, "values": {"sites": {"V1": {"Vzz_1e21_V_per_m2": 1.28, "asymmetry": 0.61, "isotope": "51V", "quadrupole_coupling_size_MHz": 1.61, "highest_NQR_line_MHz": 0.332}, "V2": {"Vzz_1e21_V_per_m2": -1.38, "asymmetry": 0.64, "isotope": "51V", "quadrupole_coupling_size_MHz": 1.74, "highest_NQR_line_MHz": 0.357}, "B1": {"Vzz_1e21_V_per_m2": 0.24, "asymmetry": 0.52, "Vzz_axis": "along a", "isotope": "11B", "quadrupole_coupling_size_MHz": 0.234, "highest_NQR_line_MHz": 0.122}, "B2": {"Vzz_1e21_V_per_m2": -1.11, "asymmetry": 0.66, "Vzz_axis": "at 26° to its shortest bond (to B)", "isotope": "11B", "quadrupole_coupling_size_MHz": 1.09, "highest_NQR_line_MHz": 0.583}, "B3": {"Vzz_1e21_V_per_m2": 0.23, "asymmetry": 0.37, "Vzz_axis": "along a", "isotope": "11B", "quadrupole_coupling_size_MHz": 0.228, "highest_NQR_line_MHz": 0.117}, "B4": {"Vzz_1e21_V_per_m2": 0.82, "asymmetry": 0.64, "Vzz_axis": "at 78° to its shortest bond (to B)", "isotope": "11B", "quadrupole_coupling_size_MHz": 0.806, "highest_NQR_line_MHz": 0.429}}}, "ground_state": {"method": "r²SCAN", "program": "dft", "energy_above_hull_meV_per_atom": 76, "magnetic_order": "none"}, "notes_on_the_results": {"notes": ["By Löwdin's projections, B1's p orbital along the axis of Vzz holds 0.91 electrons, and the two across it 0.87 each on average; B2's p orbital along the axis of Vzz holds 0.89 electrons, and the two across it 0.74 each on average; B4's p orbital along the axis of Vzz holds 0.79 electrons, and the two across it 0.85 each on average. These counts move charge from anions to cations, so they compare only between sites with like neighbours, and to about 0.03 electron. In our tests an imbalance of under 0.2 electron followed the gradient poorly.", "At V1 and V2, a coarser mesh of k-points may change the gradient by up to a quarter, or by 0.04 × 10²¹ V/m² where it is small.", "The remaining notes are on the crystal's structure and ground state.", "Another structure of this formula, one from OQMD in space group C2/m, lies 41 meV per atom below the crystal."]}, "run_times": {"this_property": ["r²SCAN single point with electric field gradients, 2 runs (16 atoms): 11 s (800 k-points) and 23 s (1,620 k-points) on 16 vCPUs (AMD EPYC).", "r²SCAN single point (16 atoms, 800 k-points): 13 s on 16 vCPUs (AMD EPYC).", "Together these used 13 vCPU-minutes."]}}